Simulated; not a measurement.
{"formula": "SrSi7N10", "space_group": "Pc", "property": "point defect", "of": {"defect": "Al on Si's site", "site": ["Si", "2a", 0.1015, 0.3761, 0.3556]}, "method": {"name": "HSE06 supercell at one k-point, with the atoms held where r²SCAN left them after a search in PBEsol, and corrected for its size", "program": "VASP 6.6.1, with our DFT code for the band gap and the permittivities, and pydefect 0.10.1 for the correction", "known_error": "Only two deep acceptors' levels were checked, which were 0.06 and 0.13 eV deeper than measured; it binds localised holes less deeply than our study in r²SCAN, by up to 2 eV in the widest gaps."}, "notes": ["Only the nearest neighbours are listed, so longer bonds may be left out.", "The remaining notes are on the crystal's structure and ground state.", "The gap in r²SCAN is typically 20 to 30% too narrow, by our tests."], "caution": "Some of these results are doubtful; see the notes after them.", "values": {"host_band_gap_eV": 5.32, "stable_charges": [0, -1], "further_charges_may_be_stable": true, "transition_levels": [{"charges": "0/-1", "above_valence_band_eV": 0.94, "below_conduction_band_eV": 4.38}]}, "structure": {"cell": {"a": 6.835, "b": 6.729, "c": 9.61, "beta": 106.11}, "sites": [["Sr", "2a", 0.005, 0.0507, 0.0054], ["Si", "2a", 0.1015, 0.3761, 0.3556], ["Si", "2a", 0.2852, 0.3654, 0.6721], ["Si", "2a", 0.4121, 0.0258, 0.3372], ["Si", "2a", 0.467, 0.3708, 0.9773], ["Si", "2a", 0.5972, 0.0267, 0.649], ["Si", "2a", 0.6548, 0.3805, 0.2811], ["Si", "2a", 0.8419, 0.395, 0.5913], ["N", "2a", 0.0635, 0.3821, 0.532], ["N", "2a", 0.2037, 0.156, 0.3335], ["N", "2a", 0.2471, 0.416, 0.8405], ["N", "2a", 0.3827, 0.1317, 0.6879], ["N", "2a", 0.4524, 0.4619, 0.1411], ["N", "2a", 0.5043, 0.1175, 0.9931], ["N", "2a", 0.6319, 0.1298, 0.3006], ["N", "2a", 0.6644, 0.4986, 0.4406], ["N", "2a", 0.7952, 0.1659, 0.6437], ["N", "2a", 0.872, 0.422, 0.2263]], "relaxed_in": "r²SCAN", "starting_structure": "a calculated one from the Materials Project"}, "ground_state": {"method": "r²SCAN", "program": "our DFT code", "energy_above_hull_meV_per_atom": 16, "magnetic_order": "none"}, "notes_on_the_results": {"notes": ["Charges from +1 to −1 were calculated, in a supercell of 72 atoms whose images lie 9.6 Å apart. There, at one mean-value k-point, away from Γ, VASP relaxed ten defect structures with PBEsol, and then, with r²SCAN, the best at each charge that the defect held. A relaxation stops, often at its first step in the second functional, once it is predicted to gain under 4 meV more in the first or 8 meV in the second, and that gain is counted. One that runs out of steps may have up to 50 meV left. The size correction (after Kumagai and Oba) uses a static permittivity of 9 to 25 by axis. Of three sites it is on the one that is lowest at a charge of −1, by 0.02 and 0.14 eV in PBEsol. Its other charges were started only there, and on another site its levels may differ. Of the seven sites that Si has, only three were calculated.", "VASP then ran HSE06 on three of the defect's structures and on the perfect cell, with the atoms held. Those are the states that were stable in r²SCAN or might become so, and the hybrid hasn't tested any other charge. The valence-band top is the perfect cell's highest level, moved by r²SCAN's step from its k-point to the true top, and the gap of 5.3 eV is HSE06's by our DFT code.", "As the Fermi level rises through the gap, the defect's charge goes from 0 to −1. (0/−1) lies 0.94 eV above the valence-band top and 4.38 eV below the conduction-band bottom. No positive state was found to be stable in the gap (but no starting structure put a second hole into the first one's distortion).", "Counting from the valence-band top, the study from r²SCAN's energies, in the same gap, has (0/−1) at 1.29 eV. That study's energy at a charge of 0 isn't plain r²SCAN's, whose self-interaction tends to spread a carrier. The trapped hole's energy is taken from its orbital, as calculated in the same structure without that carrier.", "At a charge of −1, it has 4 N at 1.79 to 1.88 Å, where Si had 4 N at 1.68 to 1.78 Å. At a charge of 0, with one unpaired electron and 77% of the atoms' spin on one N, it has 4 N at 1.82 to 1.86 Å, where Si had 4 N at 1.68 to 1.78 Å.", "With self-interaction taken out, the study in r²SCAN traps a hole 1.29 eV from the valence-band top, at a charge of 0. Methods can differ by half an eV or more on such a carrier, even on one structure.", "HSE06 often makes so wide a gap too narrow, by a few tenths of an eV or, in the widest, by over 2 eV, so levels may lie further from one edge or both than is given, and one just inside the true gap may be missed."]}, "run_times": {"this_property": ["Our DFT code, r²SCAN single point (36 atoms, 24 k-points): 22 s on 4 vCPUs (AMD EPYC).", "Our DFT code, HSE06 single point with band energies (36 atoms, 12 k-points, bands at 1 k-point): 1.8 min on 16 vCPUs (AMD EPYC).", "Our DFT code, r²SCAN single point with band energies (36 atoms, 48 k-points, bands at 4 k-points): 13 s on 16 vCPUs (AMD EPYC).", "Our DFT code, r²SCAN DFPT Γ-point phonons, permittivity and Born charges with their ground state (36 atoms, 24 k-points, further k-points of its own for the field's response): 1.7 min on 16 vCPUs (AMD EPYC).", "pydefect, finite-size charge corrections, 14 runs: 2 to 4 s each on 4 vCPUs (AMD EPYC), summing to 40 s.", "Its runs, timed or not, include those on the perfect crystal, and the semilocal search for the defect's structures."]}}